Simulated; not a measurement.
{"formula": "AgBi3O2(PO4)2", "space_group": "P1", "property": "point defect", "of": {"defect": "O vacancy", "site": ["O", "1a", 0.8249, 0.3502, 0.0138]}, "method": {"name": "DD-RSH-CAM supercell at one k-point, with the atoms held where r²SCAN left them after a search in PBEsol, and corrected for its size", "program": "VASP 6.6.1, with our DFT code for the band gap and the permittivities, and pydefect 0.10.1 for the correction", "known_error": "Seven anion vacancies' levels were 0.2 eV from measured ones on average."}, "notes": ["Only the nearest neighbours are listed, so longer bonds may be left out.", "In our tests on nine oxides of Zn, Cd or main-group metals, DD-RSH-CAM's gap was always wider than the measured one, by 0.7 eV on average. So this gap may be too wide, and levels may lie nearer one edge or both than is given.", "The remaining notes are on the crystal's structure and ground state.", "r²SCAN puts Cu's and Ag's filled d levels too high, so such a compound's gap is typically 0.8 to 1.5 eV too narrow, and can close.", "With spin–orbit coupling a gap in r²SCAN is usually too narrow, so it needn't be nearer the real one than the gap without."], "caution": "Some of these results are doubtful; see the notes after them.", "values": {"host_band_gap_eV": 5.06, "stable_charges": [2, 0], "further_charges_may_be_stable": true, "transition_levels": [{"charges": "+2/0", "above_valence_band_eV": 3.08, "below_conduction_band_eV": 1.98}]}, "structure": {"cell": {"a": 5.673, "b": 6.636, "c": 6.885, "alpha": 105.64, "beta": 109.56, "gamma": 99.34}, "sites": [["Ag", "1a", 0, 0, 0], ["Bi", "1a", 0.18, 0.5857, 0.072], ["Bi", "1a", 0.4304, 0.1922, 0.7336], ["Bi", "1a", 0.7499, 0.4104, 0.327], ["P", "1a", 0.3911, 0.6506, 0.6555], ["P", "1a", 0.8098, 0.9665, 0.4295], ["O", "1a", 0.2112, 0.6411, 0.4251], ["O", "1a", 0.2132, 0.5123, 0.7303], ["O", "1a", 0.3527, 0.3189, 0.064], ["O", "1a", 0.5036, 0.8876, 0.8157], ["O", "1a", 0.5965, 0.0818, 0.4408], ["O", "1a", 0.6054, 0.5406, 0.6436], ["O", "1a", 0.6696, 0.7254, 0.2754], ["O", "1a", 0.8249, 0.3502, 0.0138], ["O", "1a", 0.9751, 0.0839, 0.3334], ["O", "1a", 0.9912, 0.9746, 0.6555]], "relaxed_in": "r²SCAN", "starting_structure": "a guess, made by putting other elements into another crystal's structure, and relaxing or resizing it with learned potentials"}, "ground_state": {"method": "r²SCAN", "program": "our DFT code", "energy_above_hull_meV_per_atom": 5, "magnetic_order": "none"}, "notes_on_the_results": {"notes": ["Charges from +2 to 0 were calculated, in a supercell of 80 atoms whose images lie 10.8 Å apart. There, at one mean-value k-point, away from Γ, VASP relaxed ten defect structures with PBEsol, and then, with r²SCAN, the best at each charge that the defect held. A relaxation stops, often at its first step in the second functional, once it is predicted to gain under 4 meV more in the first or 8 meV in the second, and that gain is counted. One that runs out of steps may have up to 50 meV left. The size correction (after Kumagai and Oba) uses a static permittivity of 17 to 32 by axis. Of three sites it is on the one that is lowest at a charge of +2, by 2.15 and 2.29 eV in PBEsol. Its other charges were started only there, and on another site its levels may differ. Of the ten sites that O has, only three were calculated.", "VASP then ran DD-RSH-CAM on three of the defect's structures and on the perfect cell, with the atoms held. Those are the states that were stable in r²SCAN or might become so, and the hybrid hasn't tested any other charge. The valence-band top is the perfect cell's highest level, moved by r²SCAN's step from its k-point to the true top, and the gap of 5.1 eV is DD-RSH-CAM's by our DFT code. These values leave out spin–orbit coupling, which narrows the ground state's gap by 0.46 eV. DD-RSH-CAM's share of exact exchange falls from 100% at short range to 23% at long range, which is the inverse of the crystal's electronic permittivity, and is half way between at 0.4 Å.", "As the Fermi level rises through the gap, the defect's charge goes from +2 to 0. (+2/0) lies 3.08 eV above the valence-band top and 1.98 eV below the conduction-band bottom. It takes more than one electron at once (negative U), and there the charge +1 lies 0.25 eV higher. No negative state was found to be stable in the gap.", "Counting from the valence-band top, the study from r²SCAN's energies, in HSE06's gap of 3.7 eV, has (+2/0) at 1.87 eV. That puts (+2/0) 1.85 eV below HSE06's conduction-band bottom.", "At a charge of +2, its 3 nearest Bi (at first 2.18 to 2.28 Å away) move about 0.35 Å outwards. At a charge of 0, one Ag atom nearby moves 1.3 Å towards the site, and then has 4 O at 2.42 to 2.51 Å and 3 Bi at 2.77 to 2.95 Å.", "At a charge of +1, DD-RSH-CAM leaves a force of 0.8 eV/Å, net of any in the perfect cell, on an atom of a localised state that misses being stable by 0.25 eV, so that state might gain up to some tenths of an eV by relaxing.", "No run was made at a negative charge, since the search stops where PBEsol shows no level of the defect's own for more electrons, so such a state isn't ruled out."]}, "run_times": {"this_property": ["Our DFT code, r²SCAN DFPT permittivity and Born charges with their ground state (16 atoms, 80 k-points, further k-points of its own for the field's response): 28 s on 16 vCPUs (AMD EPYC).", "Our DFT code, RPA@r²SCAN dielectric matrix at one q-point with its ground state (16 atoms, 4 k-points, 943 empty bands, 150 eV screening cutoff): 30 s on 16 vCPUs (AMD EPYC).", "Our DFT code, DD-RSH-CAM single point (16 atoms, 48 k-points): 2.3 min on 16 vCPUs (AMD EPYC).", "Our DFT code, DD-RSH-CAM's screened stand-in single point with band energies (16 atoms, 48 k-points, bands at 3 k-points): 3.4 min on 16 vCPUs (AMD EPYC).", "Our DFT code, r²SCAN single point (16 atoms, 48 k-points): 19 s on 4 vCPUs (AMD EPYC).", "Our DFT code, HSE06 single point with band energies (16 atoms, 48 k-points, bands at 3 k-points): 3.0 min on 16 vCPUs (AMD EPYC).", "Our DFT code, r²SCAN single point with band energies (16 atoms, 100 k-points, bands at 4 k-points): 12 s on 16 vCPUs (AMD EPYC).", "Our DFT code, r²SCAN DFPT Γ-point phonons, permittivity and Born charges with their ground state (16 atoms, 80 k-points, further k-points of its own for the field's response): 92 s on 16 vCPUs (AMD EPYC).", "pydefect, finite-size charge corrections, 11 runs: 2 to 4 s each on 4 vCPUs (AMD EPYC), summing to 33 s.", "Its runs, timed or not, include those on the perfect crystal, and the semilocal search for the defect's structures."]}}